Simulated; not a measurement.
{"formula": "GeS2", "space_group": "I-42d", "property": "point defect", "of": {"defect": "S vacancy"}, "method": {"name": "DD-RSH-CAM supercell at one k-point, with the atoms held where r²SCAN left them after a search in PBEsol, and corrected for its size", "program": "VASP 6.6.1, with our DFT code for the band gap and the permittivities, and pydefect 0.10.1 for the correction", "known_error": "Seven anion vacancies' levels were 0.2 eV from measured ones on average."}, "notes": ["Charges from +2 to −2 were calculated, in a supercell of 48 atoms whose images lie 11.4 Å apart. There, at one mean-value k-point, away from Γ, VASP relaxed 14 defect structures with PBEsol, and then, with r²SCAN, the best at each charge that the defect held. A relaxation stops, often at its first step in the second functional, once it is predicted to gain under 4 meV more in the first or 8 meV in the second, and that gain is counted. One that runs out of steps may have up to 50 meV left. The size correction (after Kumagai and Oba) uses a static permittivity of 7.5 to 9.0 by axis.", "Only the nearest neighbours are listed, so longer bonds may be left out.", "The remaining notes are on the crystal's structure and ground state.", "The measured crystal that matches it was made under high pressure, and may be only metastable at normal pressure.", "A real form can lie above another if it is made at high pressure or temperature. DFT can also misrank two forms, as r²SCAN puts rutile above anatase, and hcp Co above bcc.", "The gap in r²SCAN is typically 20 to 30% too narrow, by our tests."], "caution": "Some of these results are doubtful; see the notes after them.", "structure": {"cell": {"a": 5.676, "c": 9.018}, "sites": [["Ge", "4a", 0, 0, 0], ["S", "8d", 0.2283, 0.25, 0.125]], "relaxed_in": "r²SCAN", "starting_structure": "a measured one from the Crystallography Open Database"}, "values": {"host_band_gap_eV": 4.43, "stable_charges": [2, 0, -1, -2], "transition_levels": [{"charges": "+2/0", "above_valence_band_eV": 1.31, "below_conduction_band_eV": 3.12}, {"charges": "0/-1", "above_valence_band_eV": 2.86, "below_conduction_band_eV": 1.57}, {"charges": "-1/-2", "above_valence_band_eV": 3.0, "below_conduction_band_eV": 1.42}]}, "ground_state": {"method": "r²SCAN", "program": "our DFT code", "energy_above_hull_meV_per_atom": 7, "magnetic_order": "none"}, "notes_on_the_results": {"notes": ["VASP then ran DD-RSH-CAM on five of the defect's structures and on the perfect cell, with the atoms held. Those are the states that were stable in r²SCAN or might become so, and the hybrid hasn't tested any other charge. The valence-band top is the perfect cell's highest level, moved by r²SCAN's step from its k-point to the true top, and the gap of 4.4 eV is DD-RSH-CAM's by our DFT code. DD-RSH-CAM's share of exact exchange falls from 100% at short range to 19% at long range, which is the inverse of the crystal's electronic permittivity, and is half way between at 0.4 Å.", "As the Fermi level rises through the gap, the defect's charge goes from +2 to 0, then −1, then −2. (+2/0) lies 1.31 eV above the valence-band top and 3.12 eV below the conduction-band bottom. It takes more than one electron at once (negative U), and there the charge +1 lies 0.56 eV higher. (0/−1) lies 2.86 eV above the valence-band top and 1.57 eV below the conduction-band bottom. (−1/−2) lies 3.00 eV above the valence-band top and 1.42 eV below the conduction-band bottom.", "Counting from the valence-band top, the study from r²SCAN's energies, in HSE06's gap of 3.7 eV, has (+2/0) at 0.85 eV; (0/−1) at 2.28 eV; (−1/−2) at 2.60 eV. That puts (+2/0) 2.85 eV, (0/−1) 1.42 eV and (−1/−2) 1.10 eV below HSE06's conduction-band bottom.", "At a charge of +2, one Ge atom nearby moves 1.3 Å away from the site, and then has 4 S at 2.19 to 2.53 Å, while one other Ge atom moves 1.3 Å away from the site. At a charge of 0, its 2 nearest Ge (at first 2.23 Å away) move about 0.3 Å inwards. At a charge of −1, with one unpaired electron and 71% of the atoms' spin on two Ge and two S, its 2 nearest Ge (at first 2.23 Å away) move about 0.35 Å inwards. At a charge of −2, its 2 nearest Ge (at first 2.23 Å away) move about 0.35 Å inwards.", "The charge −1 is stable by only 0.07 eV, which is within this method's error, so it may not be stable at all.", "The remaining notes are on the crystal's structure and ground state.", "Its volume ends 6% larger than in the measured structure from which it began, which is beyond the usual error.", "The crystal lies 7 meV per atom above another structure of this formula, a measured one (COD 2106673) in space group P2_1/c, whose strongest bonds, judged by their lengths, form layers."]}, "run_times": {"this_property": ["Our DFT code, r²SCAN DFPT permittivity and Born charges with their ground state (6 atoms, 75 k-points, further k-points of its own for the field's response): 9 s on 4 vCPUs (AMD EPYC).", "Our DFT code, RPA@r²SCAN dielectric matrix at one q-point with its ground state (6 atoms, 4 k-points, 1,304 empty bands, 150 eV screening cutoff): 12 s on 16 vCPUs (AMD EPYC).", "Our DFT code, DD-RSH-CAM single point (6 atoms, 75 k-points): 20 s on 16 vCPUs (AMD EPYC).", "Our DFT code, DD-RSH-CAM's screened stand-in single point with band energies (6 atoms, 75 k-points, bands at 7 k-points): 49 s on 16 vCPUs (AMD EPYC).", "Our DFT code, r²SCAN single point (6 atoms, 75 k-points): 5 s on 4 vCPUs (AMD EPYC).", "Our DFT code, HSE06 single point with band energies (6 atoms, 75 k-points, bands at 7 k-points): 40 s on 16 vCPUs (AMD EPYC).", "Our DFT code, r²SCAN single point with band energies (6 atoms, 5×5×5 k-mesh, bands at 4 k-points): 6 s on 4 vCPUs (AMD EPYC).", "Our DFT code, r²SCAN DFPT Γ-point phonons, permittivity and Born charges with their ground state (6 atoms, 75 k-points, further k-points of its own for the field's response): 14 s on 16 vCPUs (AMD EPYC).", "pydefect, finite-size charge corrections, 18 runs: 2 to 3 s each on 4 vCPUs (AMD EPYC), summing to 38 s.", "Its runs, timed or not, include those on the perfect crystal, and the semilocal search for the defect's structures."]}}